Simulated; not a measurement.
{"formula": "ScFe3B4", "space_group": "Cmcm", "property": "plasma frequency and Fermi velocity", "method": {"name": "r²SCAN", "program": "The DFT code and BoltzTraP2 26.3.1", "known_error": "In our tests on 28 metals, its plasma frequencies missed the measured ones by 13% in the median and were mostly too high, most of all in the magnets Fe and FeSn, at 1.7 and 2.6 times the measured."}, "notes": ["BoltzTraP2 interpolated the bands from 389 irreducible k-points. The sums over the Fermi surface are at 300 K, without spin–orbit coupling. The plasma frequency is Drude's, unscreened. All electrons are taken to have one mean free path λ, which isn't calculated. Correlations that make electrons heavier are left out.", "These are the figures of the magnetic order that is given, and can change much with that order.", "The remaining notes are on the crystal's structure and ground state.", "r²SCAN puts the magnetic metals Cr, Fe and Co too low in energy beside many of their compounds, so one that has been made can seem unstable, most of all where that element is among its competing phases.", "r²SCAN can give a metal moments that are too large, or that the real one lacks, and can choose the wrong order."], "values": {"plasma_frequency_eV": 2.19, "rms_fermi_velocity_1e5_m_per_s": 2.35, "resistivity_times_mean_free_path_1e-16_ohm_m2": 25.9, "lowest_plasma_frequency_eV": 1.4, "highest_plasma_frequency_eV": 2.85, "resistivity_times_mean_free_path_along_best_axis_1e-16_ohm_m2": 18.1, "resistivity_times_mean_free_path_along_worst_axis_1e-16_ohm_m2": 48.4}, "structure": {"cell": {"a": 2.945, "b": 10.803, "c": 9.001}, "sites": [["Sc", "4a", 0, 0, 0], ["Fe", "4c", 0, 0.5022, 0.25], ["Fe", "8f", 0, 0.2869, 0.6077], ["B", "4c", 0, 0.1376, 0.25], ["B", "4c", 0, 0.8657, 0.25], ["B", "8f", 0, 0.3443, 0.118]], "relaxed_in": "r²SCAN", "starting_structure": "a guess, made by putting other elements into another crystal's structure, and relaxing or resizing it with learned potentials"}, "ground_state": {"method": "r²SCAN", "program": "dft", "energy_above_hull_meV_per_atom": 205, "magnetic_order": "antiferromagnetic"}, "notes_on_the_results": {"notes": ["The plasma frequency is 2.85 eV along a, 2.07 along b and 1.40 along c, with a root mean square of 2.19. On their own k-mesh, these sums have 0.30 states per eV and atom at the Fermi level.", "The resistivity times λ is 18.1 × 10⁻¹⁶ Ω m² along a, 25.0 along b and 48.4 along c, with a harmonic mean of 25.9."]}, "run_times": {"this_property": ["r²SCAN single point with band energies, 3 runs (16 atoms, 648 k-points, spin-polarised): from 92 s (bands at 169 k-points) to 96 s (bands at 320 k-points) on 16 vCPUs (Intel Xeon), summing to 4.7 min.", "BoltzTraP2, band interpolation and Boltzmann transport, 2 runs (16 atoms, 10 bands): 3 s (169 irreducible k-points) and 4 s (389 irreducible k-points) on 4 vCPUs (AMD EPYC).", "Together these used 76 vCPU-minutes."]}}